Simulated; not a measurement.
{"formula": "Mn5Si3", "space_group": "P6_3/mcm", "property": "pair of antisites", "of": {"defect": "Mn and Si on each other's sites", "ends_as": "another defect, in which an exchanged atom lies far from the site that it was given", "charge": 0}, "method": {"name": "r²SCAN supercell, relaxed in a fixed cell", "program": "dft", "known_error": "It wasn't checked against measurement; in seven tests a larger cell changed it by up to 0.34 eV, and may change it by more where the two atoms aren't neighbours or leave their sites."}, "notes": ["Two nearby atoms of unlike elements, from among Mn and Si, were exchanged in a ferromagnetic supercell of 96 atoms that repeats every 9.6 Å, and all atoms were relaxed in the fixed cell.", "An element's sites are numbered in the order in which the structure lists them.", "The remaining notes are on the crystal's structure and ground state.", "r²SCAN can give a metal moments that are too large, or that the real one lacks, and can choose the wrong order.", "r²SCAN's large moments on Mn made several metals' volumes over 5% too large in our tests."], "structure": {"cell": {"a": 6.961, "c": 4.822}, "sites": [["Mn", "4d", "1/3", "2/3", 0], ["Mn", "6g", 0.2429, 0, 0.25], ["Si", "6g", 0.5999, 0, 0.25]], "relaxed_in": "r²SCAN", "starting_structure": "a measured one from the Crystallography Open Database"}, "values": {"energy_to_exchange_two_nearby_atoms_eV": 2.67}, "ground_state": {"method": "r²SCAN", "program": "dft", "energy_above_hull_meV_per_atom": 0, "magnetic_order": "ferromagnetic"}, "notes_on_the_results": {"notes": ["The cheapest pair is Mn2–Si (2.43 Å), whose exchange takes 2.67 eV.", "The exchanged Si ends 1.3 Å from the site that it was given, so the energy is that of what the swap turns into, and not of a plain pair of antisites. The distances that shorten by 0.4 Å or more, to under 3.6 Å, are 4 Mn–Si from 2.94 to 2.38 Å, 1 Mn–Si from 4.15 to 2.71 Å, 2 Si–Si from 4.60 to 3.53 Å and 1 Si–Si from 4.48 to 3.52 Å. One Si atom moves by 1.3 Å.", "The exchanged atoms' moments: Mn −3.3 μB, against +3.2 on its own site. Each is counted in a sphere whose size follows the atom's shortest bond, so part of a change can come from that. It changes the crystal's net moment by −8.73 μB.", "A learned potential (PET-OMat) gave DFT its first guesses. It also pushed the atoms around this pair to look for other minima, and the lowest that it reached in that way led DFT to the form that counts. Also relaxed: Mn1–Si (2.44 Å), 0.20 eV higher; Mn2–Si (2.43 Å) from its first guess, 0.22 eV higher; Mn2–Si (2.65 Å), 0.29 eV higher; Mn2–Si (2.49 Å), 0.47 eV higher. That comparison is only on the relaxation's coarser k-points."]}, "run_times": {"this_property": ["The learned potential PET-OMat, relaxations of a supercell with an antisite pair (96 atoms, 4 defect positions): 43 s on 16 vCPUs (Intel Xeon).", "r²SCAN relaxation in a fixed cell, 11 runs (96 atoms, 3×3×3 k-mesh, spin-polarised): from 6.3 min to 9.4 min (both of those: 5 steps) on 16 vCPUs (AMD EPYC), summing to 83 min.", "r²SCAN single point, 6 runs (spin-polarised): from 18 s (16 atoms, 900 k-points) to 4.8 min (96 atoms, 3×3×3 k-mesh) on 16 vCPUs (AMD EPYC), summing to 20 min.", "r²SCAN single point (16 atoms, 162 k-points, spin-polarised): 25 s on 4 vCPUs (AMD EPYC).", "r²SCAN single point (96 atoms, 150 k-points, spin-polarised): 30 min on 32 vCPUs (Intel Xeon).", "Together these used 44 vCPU-hours.", "Its runs, timed or not, include those on the perfect crystal."]}}